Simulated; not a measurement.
{"formula": "Bi(BF4)3", "space_group": "P6_3/m", "property": "point defect", "of": {"defect": "interstitial H"}, "method": {"name": "HSE06 supercell at one k-point, with the atoms held where r²SCAN left them after a search in PBEsol, and corrected for its size", "program": "VASP 6.6.1, with our DFT code for the band gap and the permittivities, and pydefect 0.10.1 for the correction"}, "notes": ["Charges from +1 to −1 were calculated, in a supercell of 96 atoms whose images lie 10.6 Å apart. There, at one mean-value k-point, away from Γ, VASP relaxed eleven defect structures with PBEsol, and then, with r²SCAN, the best at each charge that the defect held. A relaxation stops, often at its first step in the second functional, once it is predicted to gain under 4 meV more in the first or 8 meV in the second, and that gain is counted. One that runs out of steps may have up to 50 meV left. The size correction (after Kumagai and Oba) uses a static permittivity of 7.1 to 12.9 by axis.", "Only its likeliest places were calculated, so a lower one may have been missed. Only the nearest neighbours are listed, so longer bonds may be left out.", "In such a compound of Bi, HSE06's gap may be too wide as well as too narrow, and the levels' depths err with it.", "The remaining notes are on the crystal's structure and ground state.", "Without spin–orbit coupling, the gap in r²SCAN of a compound of Pb, Bi or Po can be far wider than the real one, as it is in PbTe and Bi₂Te₃.", "With spin–orbit coupling a gap in r²SCAN is usually too narrow, so it needn't be nearer the real one than the gap without."], "values": {"host_band_gap_eV": 7.96, "stable_charges": [1, -1], "transition_levels": [{"charges": "+1/-1", "above_valence_band_eV": 5.59, "below_conduction_band_eV": 2.36}]}, "structure": {"cell": {"a": 8.947, "c": 5.754}, "sites": [["Bi", "2c", "1/3", "2/3", 0.25], ["B", "6h", 0.3836, 0.0923, 0.25], ["F", "6h", 0.0245, 0.4738, 0.25], ["F", "6h", 0.2123, 0.0115, 0.25], ["F", "12i", 0.2018, 0.7456, 0.5515]], "relaxed_in": "r²SCAN", "starting_structure": "a guess, made by putting other elements into another crystal's structure, and relaxing or resizing it with learned potentials"}, "ground_state": {"method": "r²SCAN", "program": "our DFT code", "energy_above_hull_meV_per_atom": 0, "magnetic_order": "none"}, "notes_on_the_results": {"notes": ["VASP then ran HSE06 on three of the defect's structures and on the perfect cell, with the atoms held. Those are the states that were stable in r²SCAN or might become so, and the hybrid hasn't tested any other charge. The valence-band top is the perfect cell's highest level, moved by r²SCAN's step from its k-point to the true top, and the gap of 8.0 eV is HSE06's by our DFT code. These values leave out spin–orbit coupling, which narrows the ground state's gap by 1.62 eV.", "As the Fermi level rises through the gap, the defect's charge goes from +1 to −1. (+1/−1) lies 5.59 eV above the valence-band top and 2.36 eV below the conduction-band bottom. It takes more than one electron at once (negative U), and there the charge 0 lies 0.91 eV higher.", "Counting from the valence-band top, the study from r²SCAN's energies, in the same gap, has (+1/0) at 5.18 eV; (0/−1) unsettled at 5.93 eV. That study's energy at a charge of 0 isn't plain r²SCAN's, whose self-interaction tends to spread a carrier. The trapped electron's energy is taken from its orbital, as calculated in the same structure without that carrier.", "At a charge of +1, it has 2 F at 1.09 to 1.23 Å. At a charge of −1, it has 1 Bi at 1.82 Å.", "With self-interaction taken out, the study in r²SCAN traps an electron 2.77 eV from the conduction-band bottom, at a charge of 0. Methods can differ by half an eV or more on such a carrier, even on one structure."], "on_the_method": {"known_error": "This sort of defect wasn't checked systematically, but donors' levels deeper than 0.1 eV were 0.3 eV from measured ones on average, and anion vacancies' 0.5 eV."}}, "run_times": {"this_property": ["Our DFT code, HSE06 single point with band energies (32 atoms, 36 k-points, bands at 1 k-point): 1.9 min on 16 vCPUs (AMD EPYC).", "Our DFT code, r²SCAN single point with band energies (32 atoms, 80 k-points, bands at 4 k-points): 8 s on 16 vCPUs (AMD EPYC).", "Our DFT code, r²SCAN DFPT Γ-point phonons, permittivity and Born charges with their ground state (32 atoms, 36 k-points, further k-points of its own for the field's response): 67 s on 16 vCPUs (AMD EPYC).", "pydefect, finite-size charge corrections, 18 runs: 2 to 4 s each on 4 vCPUs, summing to 46 s.", "Its runs, timed or not, include those on the perfect crystal, and the semilocal search for the defect's structures."]}}